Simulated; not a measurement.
{"formula": "MnTi4Se8", "space_group": "C2/m", "property": "magnetic moments under pressure", "method": {"name": "r²SCAN, from cells of slightly less and more volume with the shape and atoms relaxed, at 0 K", "program": "dft", "known_error": "In our tests of r²SCAN on three strongly magnetic metals, the net moment's fall with pressure was within 12% of the measured one in two of them, but three times too small in YFe₂, and in 29 crystals whose d ln m/d ln V was 1 or more, another meta-GGA found no magnetic order in half, and typically differed by a factor of two in the rest."}, "notes": ["The remaining notes are on the crystal's structure and ground state.", "Without a U, r²SCAN can turn an insulating sulfide or selenide with moments into a metal, as r²SCAN did GaV₄S₈ in our tests, though most such metals had no gap in HSE06 either.", "r²SCAN can give a metal moments that are too large, or that the real one lacks, and can choose the wrong order."], "values": {"log_moment_slope_with_log_volume": 1.36, "hydrostatic_bulk_modulus_GPa": 43.8}, "structure": {"cell": {"a": 12.456, "b": 7.213, "c": 8.767, "beta": 134.7}, "sites": [["Mn", "2a", 0, 0, 0], ["Ti", "4h", 0, 0.2625, 0.5], ["Ti", "4i", 0.2552, 0, 0.0085], ["Se", "4i", 0.0348, 0, 0.3338], ["Se", "4i", 0.4603, 0, 0.6682], ["Se", "8j", 0.212, 0.2518, 0.1704]], "relaxed_in": "r²SCAN", "starting_structure": "a calculated one, made by putting other elements into a structure from the Materials Project or the Crystallography Open Database and relaxing it with the learned potential PET-OMat"}, "ground_state": {"method": "r²SCAN", "program": "dft", "energy_above_hull_meV_per_atom": 0, "magnetic_order": "ferrimagnetic"}, "notes_on_the_results": {"notes": ["With 2% less and more volume (steps of 0.02 in ln V), and the shape and atoms relaxed, in the same magnetic order, the pressure changes by +0.92 and −0.83 GPa, which is a bulk modulus of 43.8 GPa. Each 1% of volume changes a by 0.55%, b by 0.23% and c by 0.37%, and the angles too.", "The integral of the spin density's size, which is 0.50 μB per atom, changes by −2.87% when squeezed and by +2.57% when stretched, so d ln m/d ln V is 1.36. The net moment changes by +0.043 and −0.033 μB per formula unit."]}, "run_times": {"this_property": ["r²SCAN relaxation in a fixed cell, 7 runs (13 atoms, 7×7×7 k-mesh, spin-polarised): from 61 s (2 steps) to 2.3 min (4 steps) on 16 vCPUs (Intel Xeon), summing to 10 min."]}}